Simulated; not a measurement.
{"formula": "Co2P2O7", "space_group": "P-1", "property": "effective masses", "method": {"name": "r²SCAN+U without spin–orbit coupling or phonons, as the bare bands' conductivity masses, averaged over each edge's carriers at 300 K", "program": "The DFT code and BoltzTraP2 26.3.1"}, "notes": ["A carrier's mass is the harmonic mean over directions.", "The distance to the next band is the least at one k-point, among the states within 0.1 eV of the edge.", "The moments are held in their order, which a real crystal may have lost at 300 K. Another order, even of nearly the same energy, can halve or double a heavy mass.", "Values are capped at 50 mₑ. A heavier mass is only rough, and the interpolation's noise can make it far too light.", "These masses can depend strongly on the U, and with the same U two codes differed by a quarter in one of our tests. Real carriers in such a crystal may hop as small polarons, which are left out.", "The remaining notes are on the crystal's structure and ground state.", "The crystal's structure is within 0.1 Å of space group C2/m.", "In our tests on oxides, the gap in r²SCAN with a U missed measured ones by 0.5 eV on average, and was about as often too wide as too narrow.", "r²SCAN+U can choose the wrong magnetic order, or give one to a crystal that really has none.", "With a U, an order of the d orbitals can distort a crystal far more than it really does."], "caution": "Some of these results are doubtful; see the notes after them.", "values": {"electron_mass_mₑ": 29, "electron_masses_by_direction_mₑ": {"at 8° from the normal to the bc plane": 20, "at 18° from c": 27, "at 25° from the normal to the ac plane": "over 50"}, "electron_density_of_states_mass_mₑ": 16, "effective_density_of_conduction_states_at_300_K_per_cm3": 1.6e+21, "distance_to_the_next_conduction_band_of_its_spin_eV": 0.0, "hole_mass_mₑ": 7.8, "hole_masses_by_direction_mₑ": {"at 27° from b": 5.4, "at 37° from the normal to the bc plane": 7.4, "at 47° from a": 16}, "hole_density_of_states_mass_mₑ": 10, "effective_density_of_valence_states_at_300_K_per_cm3": 8.1e+20, "distance_to_the_next_valence_band_of_its_spin_eV": 0.0}, "structure": {"cell": {"a": 4.496, "b": 5.277, "c": 5.306, "alpha": 103.89, "beta": 97.85, "gamma": 98.03}, "sites": [["Co", "2i", 0.4954, 0.3082, 0.6872], ["P", "2i", 0.0926, 0.7794, 0.7837], ["O", "1a", 0, 0, 0], ["O", "2i", 0.2126, 0.379, 0.376], ["O", "2i", 0.2757, 0.6173, 0.9258], ["O", "2i", 0.2803, 0.9233, 0.624]], "relaxed_in": "r²SCAN+U (U = 2.3 eV on Co)", "starting_structure": "a calculated one from the Materials Project"}, "ground_state": {"method": "r²SCAN+U", "program": "dft", "energy_above_hull_meV_per_atom": 8, "magnetic_order": "antiferromagnetic"}, "notes_on_the_results": {"notes": ["Electrons: 19.5 mₑ at 8° from the normal to the bc plane, 26.6 at 18° from c and 64 at 25° from the normal to the ac plane, with a harmonic mean of 28.8. Their density-of-states mass, with all bands and valleys, is 15.8 mₑ. At the edge's own wavevector, the next band of its spin lies 0.13 eV higher. Among the states within 0.1 eV of the edge, that vertical distance falls to zero.", "The magnetic cell is twice as large as the crystal's primitive cell. That folds the bands, so the next band can be the same one, brought from another wavevector.", "The remaining notes are on the crystal's structure and ground state.", "The crystal's relaxation began in space group C2/m with 11 atoms in the primitive cell, and didn't keep that symmetry.", "The crystal lies 8 meV per atom above another structure of this formula, a measured one (COD 2006658) in space group P2_1/c."], "on_the_method": {"known_error": "We have no test on magnets or on bands as narrow as its electrons' and holes', whose masses depend strongly on the functional and the U, and whose real carriers often hop as small polarons."}}, "run_times": {"this_property": ["r²SCAN+U single point with band energies, 6 runs (22 atoms, 168 k-points, spin-polarised): from 20 s (bands at 7 k-points) to 2.6 min (bands at 320 k-points) on 16 vCPUs, summing to 6.7 min.", "BoltzTraP2, band interpolation and Boltzmann transport (22 atoms, 12 bands, 381 irreducible k-points): 15 s on 4 vCPUs (AMD EPYC).", "Together these used 1.8 vCPU-hours."]}}